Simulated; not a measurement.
{"formula": "Li2PuSn3Se6", "space_group": "C2/m", "property": "effective masses", "method": {"name": "r²SCAN+rVV10 without spin–orbit coupling or phonons, as the bare bands' conductivity masses, averaged over each edge's carriers at 300 K", "program": "The DFT code and BoltzTraP2 26.3.1", "known_error": "We have no test on magnets or on bands as narrow as its electrons', whose masses depend strongly on the functional, and whose real carriers often hop as small polarons."}, "notes": ["A carrier's mass is the harmonic mean over directions.", "The distance to the next band is the least at one k-point, among the states within 0.1 eV of the edge.", "The moments are held in their order, which a real crystal may have lost at 300 K. Another order, even of nearly the same energy, can halve or double a heavy mass.", "In reality an actinide's 5f bands are much changed by spin–orbit coupling and by correlation, which are left out, so the figures for any edge that is made of them are only a rough guide.", "The remaining notes are on the crystal's structure and ground state.", "A partly filled 5f shell has several states in r²SCAN, and a calculation can end in one that is up to 0.1 eV per atom above the lowest, with another gap and another ranking of the magnetic orders.", "r²SCAN puts the filled 5f levels of plutonium too high and the empty ones too low, so the real gap may be much wider than r²SCAN's.", "With spin–orbit coupling a gap in r²SCAN+rVV10 is usually too narrow, so it needn't be nearer the real one than the gap without.", "r²SCAN+rVV10 can choose the wrong magnetic order, or give one to a crystal that really has none."], "caution": "Some of these results are doubtful; see the notes after them.", "structure": {"cell": {"a": 7.085, "b": 12.203, "c": 7.265, "beta": 108.21}, "sites": [["Li", "4g", 0, 0.3252, 0], ["Pu", "2a", 0, 0, 0], ["Sn", "2d", 0, 0.5, 0.5], ["Sn", "4h", 0, 0.1649, 0.5], ["Se", "4i", 0.2461, 0, 0.7533], ["Se", "8j", 0.2451, 0.1633, 0.2308]], "relaxed_in": "r²SCAN+rVV10", "starting_structure": "a calculated one from the Alexandria database"}, "values": {"electron_mass_mₑ": 4.5, "electron_masses_by_direction_mₑ": {"along b": 2.7, "at 8° from the normal to the bc plane": 5.1, "at 8° from c": 10}, "electron_density_of_states_mass_mₑ": 5.3, "effective_density_of_conduction_states_at_300_K_per_cm3": 3e+20, "distance_to_the_next_conduction_band_of_its_spin_eV": 0.14, "hole_mass_mₑ": 1.1, "hole_masses_by_direction_mₑ": {"at 13° from the normal to the ab plane": 0.72, "at 13° from a": 1.1, "along b": 2.2}, "hole_density_of_states_mass_mₑ": 1.8, "effective_density_of_valence_states_at_300_K_per_cm3": 5.9e+19, "distance_to_the_next_valence_band_of_its_spin_eV": 0.12}, "ground_state": {"method": "r²SCAN+rVV10", "program": "dft", "energy_above_hull_meV_per_atom": 59, "magnetic_order": "antiferromagnetic"}, "notes_on_the_results": {"notes": ["Spin–orbit coupling, which is left out, takes much of r²SCAN+rVV10's gap, so the real masses may be far from these, and even several times lighter.", "HSE06 leaves no gap, so the real crystal may be a semimetal without these band edges.", "The magnetic cell is twice as large as the crystal's primitive cell. That folds the bands, so the next band can be the same one, brought from another wavevector.", "The remaining notes are on the crystal's structure and ground state.", "The ground state's moments on plutonium are the spins alone, without the orbital moments that spin–orbit coupling brings. The real moments on plutonium, and their order, may be quite different, or they may vanish."]}, "run_times": {"this_property": ["r²SCAN+rVV10 single point with band energies, 7 runs (24 atoms, 75 k-points, spin-polarised): from 76 s (bands at 34 k-points) to 7.3 min (bands at 320 k-points) on 16 vCPUs, summing to 32 min.", "BoltzTraP2, band interpolation and Boltzmann transport (24 atoms, 14 bands, 541 irreducible k-points): 23 s on 4 vCPUs (AMD EPYC).", "Together these used 8.6 vCPU-hours."]}}